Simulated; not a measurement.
{"formula": "InBr", "space_group": "Cmcm", "property": "the electronic and static permittivities, Born charges and optical vibrations at Γ", "method": {"name": "the dielectric response, starting from the crystal as relaxed in revPBE", "program": "our DFT code", "run_in": "revPBE", "as_run": ["Our DFT code calculated the response to a field and the vibrations at Γ by perturbation theory in revPBE, for the relaxed crystal."], "by_quantity": ["birefringence: revPBE, of the electrons alone, at long wavelengths; in size", "refractive index: revPBE, of the electrons alone, at long wavelengths"], "in_general": "Perturbation theory gives the electronic permittivity and, except in most magnets, the Born charges. Where it can't take the ground state's functional, another stands in. Harmonic vibrations give the ions' part. Against measurements, r²SCAN's electronic permittivity was typically 5% off (HSE06's 2%), at worst 31% high or 66% low, and the top frequency 3%. Across 120 crystals, r²SCAN's static permittivity was typically 4% off below 20, and 21% above. Our DFT code gives the electrons' response and force constants. A repeat uses VASP. Our own scripts take slopes where runs give only forces or Berry phases, impose symmetry and sum rules, find the modes, and apply Gonze and Lee's formulas."}, "notes": ["Our DFT code calculated the response to a field and the vibrations at Γ by perturbation theory in revPBE, for the relaxed crystal."], "caution": "Some of these results are doubtful; see the notes after them.", "values": {"electronic_permittivity": 3.36, "static_permittivity": null, "refractive_index": 1.833, "birefringence": 0.451, "lowest_optical_vibration_at_Γ_in_cm⁻¹": 19, "highest_vibration_at_Γ_without_the_longitudinal_shift_in_cm⁻¹": 114, "highest_vibration_at_Γ_with_the_longitudinal_shift_in_cm⁻¹": 127}, "structure": {"cell": {"a": 4.819, "b": 18.876, "c": 4.826}, "sites": [["In", "4c", 0, 0.1613, 0.25], ["Br", "4c", 0, 0.3224, 0.25]], "relaxed_in": "revPBE", "starting_structure": "a measured one from the Crystallography Open Database"}, "notes_on_the_results": {"notes": ["Electronic permittivity ε∞, with the ions held: 3.88 along a, 2.31 along b and 3.89 along c, with a mean of 3.36. Well below the gap and above the vibrations, the mean gives a refractive index of 1.833, and the birefringence is 0.451. Light that passes straight through the layers has indices of 1.969 and 1.971, which differ by 0.002.", "Born charges in e, as means over directions: In +1.59 (principal values +0.88, +1.94 and +1.95), Br −1.59 (principal values −1.95, −1.94 and −0.88).", "The static permittivity is too unsure to count as a result. It rests on a polar vibration so soft, at 23 cm⁻¹, that a small error in the forces would change it by more than a fifth. As calculated, the static permittivity would be 72.6 along a, 2.87 along b and 74.2 along c, with a mean of 49.9. The polar vibrations' mean frequency, weighted by what each adds and taken over inverse squares, is only roughly 23 cm⁻¹.", "Optical vibrations at Γ, without the longitudinal shift, in cm⁻¹: 19, 19, 23*, 23*, 38, 38, 46, 82, 114*. Those marked * are infrared-active. The lowest one's kinetic energy is 91% In, and the highest one's 59% Br and 41% In. With the field that a long polar wave brings, the highest frequency in any direction is 127 cm⁻¹."], "on_the_method": {"caveats": ["The static permittivity is too unsure to count as a result. It rests on a polar vibration so soft, at 23 cm⁻¹, that a small error in the forces would change it by more than a fifth.", "Its layers, chains or molecules are all but unbound in this functional, so its volume probably depends on where the relaxation stopped."]}}, "run_times": {"this_calculation": ["Our DFT code, revPBE DFPT Γ-point phonons, permittivity and Born charges with their ground state (4 atoms, 72 k-points, 96-point k-mesh for the field's response in a reduced basis): 2.6 min on 4 vCPUs (Intel Xeon)."]}}